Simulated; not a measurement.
{"formula": "KUTiTe5", "space_group": "Pmma", "property": "orbital make-up of the electronic states", "method": {"name": "r²SCAN+rVV10, with Löwdin's projections of the states", "program": "our DFT code", "known_error": "In our tests on 61 crystals, our DFT code and VASP agreed within 0.05 eV on a centre and 1 point on a share nine times in ten, but another choice of orbitals often changes a share by 10 to 60% of itself, and typically moves a centre by 0.1 eV, or by 0.3 for an early metal's d and 0.7 for a metal's p."}, "notes": ["Our DFT code projects the states on free atoms' orbitals, made orthogonal by Löwdin's method, and our own script averages over energy, so counts and shares are approximate.", "A shell's centre is the mean energy of the middle 80% of its filled states, over all its element's atoms, and its marks are the means around their 10% and 90% points. Its count includes its share of the bonds, so a formally empty shell has one too.", "Energies are from the Fermi level, and states are counted down to −12 eV, or −17 for K 3p, U 6d, Ti 3d, Te 5s and Te 5p. A shell may have gaps between its marks, so its centre is a mean and needn't be a level. Weight in a distant band can pull a mark far out, and the centre too.", "In reality the 5f states of U are much changed by spin–orbit coupling and by correlation, which are left out, so their figures are only a rough guide.", "Densities of states are of both spins, and are converged to about 5%, except beside narrow peaks and in dips. Those at the Fermi level are averaged over about 0.1 eV, so beside a steep edge they take in its tail.", "The empty d shell of K isn't projected on, though those of Ca, Sr and Ba are. So the other atoms' figures take in part of that weight, and can read up to about a fifth higher than they would beside one of those three.", "The rest of the states lies in shells that aren't named, such as most elements' outer s, or in no orbital, as between the atoms. Most metals' empty p shells aren't projected on, so their neighbours' counts and shares take in part of that weight.", "The d shell of U is wide enough to take in part of the neighbours' states, so its weight in the filled states and at the Fermi level can be too high.", "These states are calculated without spin–orbit coupling, which would split Te 5p.", "The remaining notes are on the crystal's structure and ground state.", "A partly filled 5f shell has several states in r²SCAN, and a calculation can end in one that is up to 0.1 eV per atom above the lowest, with another gap and another ranking of the magnetic orders. In our tests, r²SCAN's volumes for metals with moments on uranium ran from 4% too small to 7% too large.", "DFT can miss strong correlation in the 5f bands of uranium, so the real states at the Fermi level may be quite different.", "r²SCAN+rVV10 can give a metal moments that are too large, or that the real one lacks, and can choose the wrong order."], "caution": "The crystal's structure or ground state is in some doubt; see the notes after the results.", "structure": {"cell": {"a": 6.118, "b": 8.176, "c": 10.306}, "sites": [["K", "2e", 0.25, 0, 0.2223], ["U", "2f", 0.25, 0.5, 0.6699], ["Ti", "2b", 0, 0.5, 0], ["Te", "2f", 0.25, 0.5, 0.2243], ["Te", "4h", 0, 0.2401, 0.5], ["Te", "4k", 0.25, 0.2484, 0.8923]], "relaxed_in": "r²SCAN+rVV10", "starting_structure": "a calculated one, made by putting other elements into a structure from the Materials Project or the Crystallography Open Database and relaxing it with the learned potential PET-OMat"}, "values": {"filled_shells": {"K 3p": {"electrons_per_atom": 6.0, "centre_eV": -14.67, "lower_mark_eV": -14.7, "upper_mark_eV": -14.6}, "U 6d": {"electrons_per_atom": 2.6, "centre_eV": null, "lower_mark_eV": null, "upper_mark_eV": -1.2}, "U 5f": {"electrons_per_atom": 3.0, "centre_eV": -0.73, "lower_mark_eV": -2.2, "upper_mark_eV": -0.2}, "Ti 3d": {"electrons_per_atom": 2.8, "centre_eV": -2.26, "lower_mark_eV": -5.4, "upper_mark_eV": -0.5}, "Te 5s": {"electrons_per_atom": 1.8, "centre_eV": -11.04, "lower_mark_eV": -12.0, "upper_mark_eV": -8.1}, "Te 5p": {"electrons_per_atom": 4.4, "centre_eV": -2.61, "lower_mark_eV": -4.5, "upper_mark_eV": -0.8}}, "states_at_the_fermi_level_per_eV_per_atom": 0.3, "mean_states_per_eV_per_atom_in_ranges_from_the_fermi_level": {"−1.5 to 0 eV": 0.72, "−0.3 to 0 eV": 0.45, "0 to 0.3 eV": 0.37, "0 to 1.5 eV": 0.79}, "shares_at_the_fermi_level_percent": {"Te 5p": 39, "U 5f": 38, "Ti 3d": 15, "U 6d": 4, "Te 5s": 2, "the rest": 2}, "states_at_the_fermi_level_per_eV_per_atom_of_its_element": {"U 6d": 0.1, "U 5f": 0.92, "Ti 3d": 0.35, "Te 5s": 0.008, "Te 5p": 0.19}}, "ground_state": {"method": "r²SCAN+rVV10", "program": "our DFT code", "energy_above_hull_meV_per_atom": 21, "magnetic_order": "antiferromagnetic", "kind_of_order_is_decided_in_this_method": false}, "notes_on_the_results": {"notes": ["Part of U 6d lies far down, among the s bands, which pull its lower mark down to −11.0 eV, and can pull its centre too, which comes out at −3.84 eV, so neither is given as a value.", "Within 1.5 eV of the Fermi level the density of states, per eV and atom and averaged over about 0.1 eV, is highest (1.46) at +1.10 eV. Within 1.5 eV of the Fermi level it is lowest (0.30) at the Fermi level.", "The remaining notes are on the crystal's structure and ground state.", "The ground state's moments on uranium are the spins alone, without the orbital moments that spin–orbit coupling brings. The real moments on uranium, and their order, may be quite different, and in many such metals they vanish.", "The magnetic order is undecided, since the lowest states are too close to rank with confidence."]}, "run_times": {"this_property": ["Our DFT code, r²SCAN+rVV10 single point with density of states (32 atoms, 72 k-points, 308-point k-mesh for the density of states, spin-polarised): 19 min on 16 vCPUs (Intel Xeon)."]}}